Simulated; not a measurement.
{"formula": "Ba2CdP2", "space_group": "Cmc2_1", "property": "electric field gradients and quadrupole couplings", "method": {"name": "r²SCAN+rVV10", "program": "dft", "known_error": "In our tests on 74 crystals, 83 quadrupole couplings of various elements lay typically 10% from the measured ones, and within 25% four times in five, though small ones can be far off."}, "notes": ["The gradients are for atoms at rest. Vzz is the tensor's principal value of largest size. A coupling is the size of eQVzz/h, for the isotope's tabulated quadrupole moment Q (Stone, IAEA, INDC(NDS)-0833, 2021). A site's number counts its element's sites in the structure's order."], "caution": "Some of these results are doubtful; see the notes after them.", "values": {"sites": {"Ba1": {"Vzz_1e21_V_per_m2": 8.76, "asymmetry": 0.3, "Vzz_axis": "at 54° to its shortest bond (to P)", "isotope": "137Ba", "quadrupole_coupling_size_MHz": 50.0, "highest_NQR_line_MHz": 25.3}, "Ba2": {"Vzz_1e21_V_per_m2": 11.0, "asymmetry": 0.36, "Vzz_axis": "at 37° to its shortest bond (to P)", "isotope": "137Ba", "quadrupole_coupling_size_MHz": 62.9, "highest_NQR_line_MHz": 32.1}, "Cd": {"Vzz_1e21_V_per_m2": -5.86, "asymmetry": 0.84}, "P1": {"Vzz_1e21_V_per_m2": -5.23, "asymmetry": 0.72}, "P2": {"Vzz_1e21_V_per_m2": 6.31, "asymmetry": 0.8}}}, "structure": {"cell": {"a": 4.477, "b": 17, "c": 7.949}, "sites": [["Ba", "4a", 0, 0.0417, 0], ["Ba", "4a", 0, 0.2035, 0.3343], ["Cd", "4a", 0, 0.4054, 0.1454], ["P", "4a", 0, 0.1711, 0.7225], ["P", "4a", 0, 0.4424, 0.8035]], "relaxed_in": "r²SCAN+rVV10", "starting_structure": "a calculated one, made by putting other elements into a structure from the Materials Project or the Crystallography Open Database and relaxing it with the learned potential PET-OMat"}, "ground_state": {"method": "r²SCAN+rVV10", "program": "dft", "energy_above_hull_meV_per_atom": 0, "magnetic_order": "none"}, "notes_on_the_results": {"notes": ["Where the asymmetry is near 1, Vzz's sign and axis say little.", "The remaining notes are on the crystal's structure and ground state.", "At its size, the gap in r²SCAN+rVV10 is typically 20 to 40% too narrow, by our tests, and can be under half the real one."]}, "run_times": {"this_property": ["r²SCAN+rVV10 single point with electric field gradients (10 atoms, 160 k-points): 48 s on 4 vCPUs (Intel Xeon)."]}}